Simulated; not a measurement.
{"formula": "Ag4GeTe3", "space_group": "Cc", "property": "orbital make-up of the electronic states", "method": {"name": "r²SCAN+rVV10, with Löwdin's projections of the states", "program": "our DFT code", "known_error": "In our tests on 61 crystals, our DFT code and VASP agreed within 0.05 eV on a centre and 1 point on a share nine times in ten, but another choice of orbitals often changes a share by 10 to 60% of itself, and typically moves a centre by 0.1 eV, or by 0.3 for an early metal's d and 0.7 for a metal's p."}, "notes": ["Our DFT code projects the states on free atoms' orbitals, made orthogonal by Löwdin's method, and our own script averages over energy, so counts and shares are approximate.", "A shell's centre is the mean energy of the middle 80% of its filled states, over all its element's atoms, and its marks are the means around their 10% and 90% points. Its count includes its share of the bonds, so a formally empty shell has one too.", "Energies are from the valence-band top, and states are counted down to −12 eV, or −17 for Ge 4s, Ge 4p, Te 5s and Te 5p. A shell may have gaps between its marks, so its centre is a mean and needn't be a level. Weight in a distant band can pull a mark far out, and the centre too.", "The shares of the highest filled and the lowest empty state are means over any states that are degenerate with them. Those within 0.3 eV can differ, since a flatter band nearby can outweigh that state.", "The rest of the states lies in shells that aren't named, such as most elements' outer s, or in no orbital, as between the atoms. Most metals' empty p shells aren't projected on, so their neighbours' counts and shares take in part of that weight.", "These states are calculated without spin–orbit coupling, which would split Te 5p.", "The remaining notes are on the crystal's structure and ground state.", "r²SCAN+rVV10 puts Cu's and Ag's filled d levels too high, so such a compound's gap is typically 0.6 to 1.1 eV too narrow, and can close."], "caution": "The crystal's structure or ground state is in some doubt; see the notes after the results.", "structure": {"cell": {"a": 12.791, "b": 7.196, "c": 8.959, "beta": 93.87}, "sites": [["Ag", "4a", 0, 0.1418, 0], ["Ag", "4a", -0.0002, 0.3263, 0.4339], ["Ag", "4a", 0.1186, 0.3488, 0.7925], ["Ag", "4a", 0.4102, 0.3475, 0.185], ["Ge", "4a", 0.2928, 0.2224, 0.4014], ["Te", "4a", 0.1002, 0.0463, 0.284], ["Te", "4a", 0.2215, 0.5061, 0.5564], ["Te", "4a", 0.3996, 0.0512, 0.6273]], "relaxed_in": "r²SCAN+rVV10", "starting_structure": "a calculated one from the Alexandria database"}, "values": {"filled_shells": {"Ag 4d": {"electrons_per_atom": 9.9, "centre_eV": -4.44, "lower_mark_eV": -5.4, "upper_mark_eV": -3.2}, "Ge 4s": {"electrons_per_atom": 1.8, "centre_eV": -7.72, "lower_mark_eV": -12.2, "upper_mark_eV": -1.3}, "Ge 4p": {"electrons_per_atom": 2.4, "centre_eV": null, "lower_mark_eV": null, "upper_mark_eV": -1.0}, "Te 5s": {"electrons_per_atom": 1.8, "centre_eV": -11.42, "lower_mark_eV": -12.3, "upper_mark_eV": -6.3}, "Te 5p": {"electrons_per_atom": 4.5, "centre_eV": -2.88, "lower_mark_eV": -5.8, "upper_mark_eV": -0.7}}, "shares_within_0.3_eV_of_the_valence_band_top_percent": {"Te 5p": 60, "Ag 4d": 15, "Ge 4s": 9, "Ge 4p": 7, "Te 5s": 1, "the rest": 8}, "shares_within_0.3_eV_of_the_conduction_band_bottom_percent": {"Te 5p": 34, "Ge 4p": 26, "Ag 4d": 9, "Te 5s": 5, "Ge 4s": 3, "the rest": 24}, "shares_of_the_highest_filled_state_percent": {"Te 5p": 79, "Ag 4d": 18, "Ge 4s": 1, "Ge 4p": 1, "the rest": 2}, "shares_of_the_lowest_empty_state_percent": {"Te 5p": 33, "Ge 4p": 15, "Ag 4d": 12, "Te 5s": 5, "Ge 4s": 1, "the rest": 34}}, "ground_state": {"method": "r²SCAN+rVV10", "program": "our DFT code", "energy_above_hull_meV_per_atom": 88, "magnetic_order": "none"}, "notes_on_the_results": {"notes": ["Part of Ge 4p lies far down, among the s bands, which pull its lower mark down to −9.8 eV, and can pull its centre too, which comes out at −3.80 eV, so neither is given as a value.", "The remaining notes are on the crystal's structure and ground state.", "The ground state's band edges weren't searched for again with spin–orbit coupling, so its gap with that may be too wide."]}, "run_times": {"this_property": ["Our DFT code, r²SCAN+rVV10 single point with density of states (16 atoms, 100 k-points, 567-point k-mesh for the density of states): 2.4 min on 16 vCPUs (AMD EPYC)."]}}